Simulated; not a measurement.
{"film": "amorphous Sn–Zn oxide (Sn:Zn = 1:1)", "defect": "one added H", "series": "Added H atoms in amorphous Sn–Zn oxide (Sn:Zn = 1:1), from site to site", "method": "Plane-wave PAW DFT in our DFT code, at the one k-point (¼, ¼, ¼) and at the film's own fixed lattice. r²SCAN found the structures, with the middle of a smooth cutoff at 330 eV in the searches and then at 540 eV. HSE06, DD-PBE0 and HISS are single points at those structures, at 510 eV. DD-PBE0 has 1/ε∞ = 0.263 of exact exchange, by the film's calculated ε∞, and HISS is a double range-separated hybrid. An even number of electrons was relaxed without spin, and then tested for a lower magnetic state in r²SCAN, but in the hybrids only at saddles with a narrow gap. \"HSE06, relaxed\" is no single point, but has each structure converged again in HSE06. At each charge DFT relaxed starting structures about the site, and for a full shell that stayed there a learned potential proposed more. The lowest form at the site was taken, which needn't be the lowest in the cell. Where hops were searched, it then settled, step by step, into any lower minimum that it reaches with its electrons kept, either over less than 0.2 eV or, if that minimum is no hop away, by a way no higher than its lowest hop. Values are for the settled form unless they say otherwise. H was searched throughout one sphere, of radius 3.5 Å about an O, so its forms lie at different places. At +1 it's a hydroxyl. At −1 it was searched as H⁻ on metal, and separately as a hydroxyl beside two electrons that metals trap within 4.2 Å of the H, and a level takes the lower of those in each method unless it says otherwise. That second search mostly began by drawing two metals together as the O between them made way, or by making room for a lone pair on any Sn, Sb or Ge. It had no learned potential, hops or settling, so how fast its form arises is unknown, and charge 0 wasn't started from it. A hop moves an O or H by over 1.5 Å to another site, or changes what an H is bonded to. It keeps any trapped electrons at every minimum and saddle on its way, and in r²SCAN has a barrier back of at least 0.15 eV. Its barrier is r²SCAN's highest saddle over the start, with no zero-point energy or correction for images. Where it has several, those within 0.1 eV of that one were tested too, and some lower ones, as where its prefactor is large. Its rate adds the waiting time over any of them that lengthens the wait by a quarter or more in some method. An untested one may still be the slowest. A rate is along that one way, and counts no time in any minimum but the start. A hop's end may fall further. A single hop may be undone, so these aren't the activation energies of diffusion. Climbing-image nudged elastic bands (NEBs) ran towards the likeliest neighbouring minima. A saddle was sought at each hump, and any that converged was relaxed down both sides, until saddles, or NEBs with no hump, joined the two ends, or a few rounds had run. The lowest hops found are given, with each sort of end in turn. Rates are from harmonic transition-state theory with quantum modes and no thermal expansion, times Skodje and Truhlar's tunnelling factor for a parabolic barrier. A prefactor is one saddle's rate divided by exp(−barrier/kT), so it includes the zero-point energy, which the barrier leaves out. Every method's rate has r²SCAN's prefactor, in which any other mode within 15 cm⁻¹ of zero counts as 15. The modes are the whole cell's, at the lower cutoff. Structures and charges are r²SCAN's. A metal counts as bonded to O and to H within 2.6 and 2.35 Å for Sn and 2.5 and 2.25 Å for Zn. A bond to O is broken or made if it passes that by 0.15 Å on both sides. Coordinates are in Å from the O, the vacant site, the H or the middle of two H.", "film's_making": "The film is modelled by 6 cubic and periodic cells of 155 atoms, with no surface and no hydrogen of their own. They're fully oxidised (Sn at +4, Zn at +2), so no cation dopes them, and they have no carriers. A learned potential cooled each from a melt, at 30 K/ps from 1,900 to 700 K, at no pressure. Its cations began mixed at random, and cells so small can't show whether they would separate. r²SCAN relaxed the cells to zero pressure, though a cube keeps a shear stress, mostly of 1 to 2 GPa, and aged them: it put a vacancy (neutral, and +2) or a proton at each O, or a hydride beside each metal atom, relaxed, undid that and relaxed again, and kept forms that were over 0.04 eV lower with no O–O or metal–metal bond. A wider search can still find lower ones. A sputtered or ALD film isn't made so, and its structure may differ.", "known_errors": "A random sample of defects was repeated, across some tens of amorphous oxides of In or Sn with various other cations. At the same structures, 55 r²SCAN barriers differed in VASP by 0.04 eV (root mean square; 5% of their mean). Against the RPA at the same structures, 227 barriers differed by 14% of their mean in r²SCAN, 8% in HSE06, 7% in DD-PBE0 and 18% in HISS (root mean squares). On average r²SCAN's were 7% lower, and HISS's 7% higher. The following tests are of the same methods in amorphous In–Ga–Zn oxides, and not in this film. At 34 sites r²SCAN's search was repeated with twice the effort and another seed. Of their 50 lowest barriers, 37 stayed within 0.05 eV. The rest moved by a median of 24%, and three several-fold, mostly as the defect began in another form. At the full cutoff and with opposite finite differences, 12 hops' r²SCAN prefactors moved by 0.08 of a decade (root mean square; 20%), but the harmonic approximation itself wasn't tested. Converged again in cells eight times as large, in r²SCAN at the lower cutoff, 61 barriers moved by 0.10 eV (root mean square; 12% of their mean), and most where the defect rearranges the film widely. Nine more had saddles whose filled level lay over r²SCAN's conduction edge or within 0.3 eV of it, and at least four of those ionised. Even with their electrons kept at the defect, the nine fell by 25% on average (17% in HSE06 at those structures), and two by over 75%. ", "lab_check": "Nothing that this method gives for defects in this film has been checked against measurements. Against six measured amorphous oxides with Sn or Mg, HSE06's gaps were on average 31% too narrow, and HISS's and DD-PBE0's 12 and 15% off (root mean squares). What follows is of the same method in oxides of In, Ga and Zn alone. We found no measurement of single hops in a film, or of H⁻'s, so only H⁺'s long-range diffusion was tested. For H⁺ in crystalline In₂O₃, HSE06's diffusivity at 450 °C was 6 times the measured one, within our bar of 30 times, but its activation energy was 44% (0.21 eV) too high, which misses our bar of 25%. In amorphous InGaZnO₄, HSE06's diffusivity (a geometric mean of eight cells) was off from four measured ones by a factor of 12 (from the logarithms' root mean square), within the bar of 30, being about 12 times too low at 100 °C and 19 times too high at 400. Its activation energy was 54% (0.44 eV) over the slope through those four, which misses the bar of 25%, and the other methods' were 46 to 68% over. The search was widened after the first comparison, in which HSE06 had a factor of 14 and 61%. The four are from one study, by way of a later paper's figure, of films rich in H whose ratio we took to be 1:1:1, and don't lie on one line: deuterium's slope up to 200 °C is 0.89 eV, and H's from 300 °C is 1.29. In crystalline ZnO, where we set no bar as measured slopes disagree, HSE06's diffusivity at 300 °C was about 85 times two measured ones, which traps may lower. Models of films' anneals and transistors' drift that were built on like calculations have missed their tests against measurements.", "cell": {"atoms": "Sn31 Zn31 O93", "side_Å": 12.52, "film's_density_g/cm³": 6.2}, "site": "cell 5, site 96, an O that was chosen at random, apart from its cell's others", "charges": [{"charge": "+1", "start": {"hydrogen_is": "a hydroxyl", "hydrogen": [{"nearest_O_Å": 0.983, "next_O_Å": 1.73, "between_those_O_Å": 2.68, "nearest_O's_metals": "Zn at 1.99 Å (4 O), Zn at 2.00 Å (4 O), Zn at 2.17 Å (5 O)", "Bader_charge_e": 0.6}]}, "search": "20 relaxations at neighbouring places, 24 NEBs and 25 saddles", "hops": [{"hop": "the proton moves to another O", "saddles_on_the_way": 1, "H_moves_Å": [1.99], "film's_change": {"furthest_move": "Zn by 0.95 Å", "move_over_0.5_Å": "1 Zn", "bonds_broken": "1 Sn–O and 1 Zn–O", "bonds_made": "1 Zn–O"}, "saddle": {"its_unstable_mode_moves_most": "H", "hydrogen": [{"nearest_O_Å": 1.218, "next_O_Å": 1.25, "between_those_O_Å": 2.46, "nearest_O's_metals": "Zn at 1.95 Å (4 O), Sn at 2.00 Å (5 O)", "Bader_charge_e": 0.61}], "atoms_within_3.5_Å_of_the_moving_H_xyz": "H 0.00 0.00 0.00; O 1.00 -0.59 -0.36; O -1.16 0.36 0.31; Zn -0.48 1.21 1.93; Sn -0.01 -1.60 -1.76; Zn -1.97 -1.36 0.72; O -0.53 0.18 -2.49; O 0.94 2.22 1.11; O -0.61 -2.65 -0.05; Zn 0.36 1.91 -1.92; Zn 2.87 -0.40 -0.89; Zn -2.25 2.08 -0.38", "imaginary_wavenumber_cm⁻¹": 1022}, "end": {"hydrogen_is": "a hydroxyl", "hydrogen": [{"nearest_O_Å": 0.972, "next_O_Å": 2.39, "between_those_O_Å": 3.08, "nearest_O's_metals": "Zn at 1.98 Å (4 O), Sn at 2.05 Å (5 O)", "Bader_charge_e": 0.6}]}, "end_over_the_start_eV": {"r²SCAN": 0.39, "HSE06": 0.5, "DD-PBE0": 0.51, "HISS": 0.59, "HSE06, relaxed": 0.5}, "barrier_eV": {"r²SCAN": 0.71, "HSE06": 0.8, "DD-PBE0": 0.82, "HISS": 1.01, "HSE06, relaxed": 0.81}, "barrier's_range_across_methods": {"eV": 0.3, "percent_of_their_mean": 36}, "zero-point_change_eV": -0.18, "rates": {"100 °C": {"prefactor_THz": 4600.0, "log10_of_the_rate_per_second": {"r²SCAN": 6.1, "HSE06": 4.8, "DD-PBE0": 4.5, "HISS": 2.1, "HSE06, relaxed": 4.8}, "range_in_decades": 4.0, "H's_rate_over_D's": 5.1}, "250 °C": {"prefactor_THz": 980.0, "log10_of_the_rate_per_second": {"r²SCAN": 8.2, "HSE06": 7.3, "DD-PBE0": 7.1, "HISS": 5.3, "HSE06, relaxed": 7.2}, "range_in_decades": 2.9, "H's_rate_over_D's": 3.1}, "400 °C": {"prefactor_THz": 460.0, "log10_of_the_rate_per_second": {"r²SCAN": 9.4, "HSE06": 8.7, "DD-PBE0": 8.5, "HISS": 7.1, "HSE06, relaxed": 8.6}, "range_in_decades": 2.2, "H's_rate_over_D's": 2.4}}}, {"hop": "the proton moves to another O", "saddles_on_the_way": 1, "H_moves_Å": [2.31], "film's_change": {"furthest_move": "Zn by 0.61 Å", "move_over_0.5_Å": "1 Zn", "bonds_made": "1 Zn–O"}, "saddle": {"its_unstable_mode_moves_most": "H", "hydrogen": [{"nearest_O_Å": 1.191, "next_O_Å": 1.32, "between_those_O_Å": 2.44, "nearest_O's_metals": "Zn at 2.09 Å (5 O), Sn at 2.14 Å (6 O), Sn at 2.22 Å (6 O)", "Bader_charge_e": 0.6}], "atoms_within_3.5_Å_of_the_moving_H_xyz": "H 0.00 0.00 0.00; O 0.78 0.78 0.46; O -1.16 -0.63 0.00; Zn -0.66 0.23 1.87; Zn -2.27 0.81 -0.88; Zn 0.34 0.61 -2.51; O -1.63 1.81 1.03; O 1.36 -2.54 -0.83; Sn 0.13 2.79 1.15; Zn -1.87 -2.42 0.21; O 2.02 1.51 -1.76; O -0.50 -1.15 -2.84; Sn 2.83 1.29 0.18; O -1.20 1.90 -2.26; O -0.78 -1.04 3.23", "imaginary_wavenumber_cm⁻¹": 1171}, "end": {"hydrogen_is": "a hydroxyl", "hydrogen": [{"nearest_O_Å": 0.969, "next_O_Å": 2.14, "between_those_O_Å": 2.64, "nearest_O's_metals": "Zn at 2.06 Å (4 O), Sn at 2.17 Å (6 O), Sn at 2.28 Å (6 O)", "Bader_charge_e": 0.57}]}, "end_over_the_start_eV": {"r²SCAN": 0.55, "HSE06": 0.63, "DD-PBE0": 0.63, "HISS": 0.7, "HSE06, relaxed": 0.62}, "barrier_eV": {"r²SCAN": 1.04, "HSE06": 1.17, "DD-PBE0": 1.19, "HISS": 1.41, "HSE06, relaxed": 1.17}, "barrier's_range_across_methods": {"eV": 0.37, "percent_of_their_mean": 31}, "zero-point_change_eV": -0.19, "rates": {"100 °C": {"prefactor_THz": 11000.0, "log10_of_the_rate_per_second": {"r²SCAN": 2.0, "HSE06": 0.3, "DD-PBE0": 0.0, "HISS": -2.9, "HSE06, relaxed": 0.3}, "range_in_decades": 4.9, "H's_rate_over_D's": 6.5}, "250 °C": {"prefactor_THz": 1800.0, "log10_of_the_rate_per_second": {"r²SCAN": 5.2, "HSE06": 4.0, "DD-PBE0": 3.8, "HISS": 1.7, "HSE06, relaxed": 4.0}, "range_in_decades": 3.5, "H's_rate_over_D's": 3.4}, "400 °C": {"prefactor_THz": 790.0, "log10_of_the_rate_per_second": {"r²SCAN": 7.1, "HSE06": 6.2, "DD-PBE0": 6.0, "HISS": 4.4, "HSE06, relaxed": 6.2}, "range_in_decades": 2.7, "H's_rate_over_D's": 2.6}}}, {"hop": "the proton moves to another O", "saddles_on_the_way": 1, "H_moves_Å": [3.05], "film's_change": {"furthest_move": "Zn by 0.51 Å", "move_over_0.5_Å": "1 Zn", "bonds_made": "1 Zn–O"}, "saddle": {"its_unstable_mode_moves_most": "H", "hydrogen": [{"nearest_O_Å": 0.966, "next_O_Å": 2.35, "between_those_O_Å": 2.9, "nearest_O's_metals": "Sn at 2.01 Å (5 O), Sn at 2.14 Å (6 O)", "Bader_charge_e": 0.59}], "atoms_within_3.5_Å_of_the_moving_H_xyz": "H 0.00 0.00 0.00; O -0.13 -0.73 -0.62; O -1.06 -0.25 2.08; Zn 0.82 2.05 0.84; Sn 0.31 -2.49 0.24; Sn -2.21 -0.91 -1.10; O 0.95 2.25 -1.33; O -0.97 2.61 0.42; O -1.61 0.74 -2.22; Zn -2.07 1.38 1.59; O 1.62 -1.97 1.64; O 2.97 -1.06 -0.86; O -3.25 0.01 0.36; O -1.67 -2.87 -0.39; O 1.25 1.58 2.82", "imaginary_wavenumber_cm⁻¹": 405}, "end": {"hydrogen_is": "a hydroxyl", "hydrogen": [{"nearest_O_Å": 0.976, "next_O_Å": 2.41, "between_those_O_Å": 2.94, "nearest_O's_metals": "Sn at 2.05 Å (5 O), Zn at 2.33 Å (5 O), Sn at 2.41 Å (6 O)", "Bader_charge_e": 0.62}]}, "end_over_the_start_eV": {"r²SCAN": 0.67, "HSE06": 0.73, "DD-PBE0": 0.73, "HISS": 0.78, "HSE06, relaxed": 0.73}, "barrier_eV": {"r²SCAN": 1.12, "HSE06": 1.16, "DD-PBE0": 1.16, "HISS": 1.2, "HSE06, relaxed": 1.16}, "barrier's_range_across_methods": {"eV": 0.08, "percent_of_their_mean": 7}, "zero-point_change_eV": -0.03, "rates": {"100 °C": {"prefactor_THz": 18.0, "log10_of_the_rate_per_second": {"r²SCAN": -1.9, "HSE06": -2.4, "DD-PBE0": -2.4, "HISS": -3.0, "HSE06, relaxed": -2.4}, "range_in_decades": 1.1, "H's_rate_over_D's": 1.5}, "250 °C": {"prefactor_THz": 16.0, "log10_of_the_rate_per_second": {"r²SCAN": 2.4, "HSE06": 2.0, "DD-PBE0": 2.0, "HISS": 1.6, "HSE06, relaxed": 2.0}, "range_in_decades": 0.8, "H's_rate_over_D's": 1.4}, "400 °C": {"prefactor_THz": 16.0, "log10_of_the_rate_per_second": {"r²SCAN": 4.8, "HSE06": 4.5, "DD-PBE0": 4.5, "HISS": 4.2, "HSE06, relaxed": 4.5}, "range_in_decades": 0.6, "H's_rate_over_D's": 1.3}}}]}, {"charge": "−1", "start": {"hydrogen_is": "H on metal", "hydrogen": [{"nearest_O_Å": 2.472, "its_metals": "Zn at 1.58 Å (3 O), Zn at 1.67 Å (3 O)", "Bader_charge_e": -0.41}]}, "search": "22 relaxations at neighbouring places, 11 NEBs and 18 saddles", "ionising": "It can give electrons to the conduction band, as it becomes a hydroxyl. In r²SCAN the lowest such way found has its top 0.84 eV over the start. That is only an upper bound, and has no rate, since the band lies well over its true edge at this k-point.", "hops": [{"hop": "H moves among the metals", "saddles_on_the_way": 1, "H_moves_Å": [2.51], "film's_change": {"furthest_move": "O by 1.63 Å", "move_over_0.5_Å": "5 O and 2 Zn", "bonds_broken": "1 Zn–O", "bonds_made": "2 Sn–O and 3 Zn–O"}, "saddle": {"its_unstable_mode_moves_most": "H", "hydrogen": [{"nearest_O_Å": 2.26, "its_metals": "Zn at 1.53 Å (3 O), Zn at 2.12 Å (4 O)", "Bader_charge_e": -0.35}], "atoms_within_3.5_Å_of_the_moving_H_xyz": "H 0.00 0.00 0.00; Zn -0.13 0.68 -1.37; Zn -0.78 -0.10 1.97; O 0.78 1.02 1.86; O -0.88 -1.18 -2.06; O -2.32 -0.78 1.09; O 1.00 -2.48 0.19; Zn -2.68 0.89 0.08; O 2.15 2.04 -0.48; O -1.80 2.08 -1.33; Sn -0.35 -2.86 -1.25; Zn 2.70 -1.76 -0.32; O -1.86 1.83 1.98; Sn 2.70 1.48 1.32; O 0.31 1.73 -2.91", "imaginary_wavenumber_cm⁻¹": 79}, "end": {"hydrogen_is": "H on metal", "hydrogen": [{"nearest_O_Å": 2.4, "its_metals": "Zn at 1.72 Å (4 O), Zn at 1.83 Å (4 O), Zn at 1.93 Å (4 O)", "Bader_charge_e": -0.45}]}, "end_over_the_start_eV": {"r²SCAN": 0.23, "HSE06": 0.38, "DD-PBE0": 0.4, "HISS": 0.67, "HSE06, relaxed": 0.37}, "barrier_eV": {"r²SCAN": 0.54, "HSE06": 0.65, "DD-PBE0": 0.66, "HISS": 0.79, "HSE06, relaxed": 0.65}, "barrier's_range_across_methods": {"eV": 0.25, "percent_of_their_mean": 38}, "zero-point_change_eV": -0.05, "rates": {"100 °C": {"prefactor_THz": 14.0, "log10_of_the_rate_per_second": {"r²SCAN": 5.9, "HSE06": 4.4, "DD-PBE0": 4.2, "HISS": 2.5, "HSE06, relaxed": 4.4}, "range_in_decades": 3.3, "H's_rate_over_D's": 1.2}, "250 °C": {"prefactor_THz": 11.0, "log10_of_the_rate_per_second": {"r²SCAN": 7.8, "HSE06": 6.8, "DD-PBE0": 6.7, "HISS": 5.5, "HSE06, relaxed": 6.8}, "range_in_decades": 2.4, "H's_rate_over_D's": 1.1}, "400 °C": {"prefactor_THz": 9.9, "log10_of_the_rate_per_second": {"r²SCAN": 8.9, "HSE06": 8.1, "DD-PBE0": 8.0, "HISS": 7.1, "HSE06, relaxed": 8.2}, "range_in_decades": 1.8, "H's_rate_over_D's": 1.1}}}, {"hop": "H moves among the metals", "saddles_on_the_way": 2, "H_moves_Å": [3.6], "film's_change": {"furthest_move": "Zn by 1.15 Å", "move_over_0.5_Å": "1 Zn and 3 O", "bonds_made": "3 Zn–O"}, "saddle": {"its_unstable_mode_moves_most": "H", "hydrogen": [{"nearest_O_Å": 2.217, "its_metals": "Zn at 1.79 Å (4 O), Sn at 1.84 Å (5 O)", "Bader_charge_e": -0.38}], "atoms_within_3.5_Å_of_the_moving_H_xyz": "H 0.00 0.00 0.00; Zn -1.23 1.27 0.30; Sn -0.28 -1.59 0.89; O 1.98 -1.01 0.03; O -2.00 -0.56 1.00; O -0.32 2.59 -0.85; O -2.54 1.08 -1.33; O 0.76 -1.58 2.56; O 0.32 -3.21 -0.17; O 2.50 2.02 -1.00; Sn 3.25 0.08 -1.03; Zn -1.96 -0.06 -2.81", "imaginary_wavenumber_cm⁻¹": 132}, "end": {"hydrogen_is": "H on metal", "hydrogen": [{"nearest_O_Å": 2.495, "its_metals": "Sn at 1.76 Å (5 O)", "Bader_charge_e": -0.37}]}, "end_over_the_start_eV": {"r²SCAN": 0.15, "HSE06": 0.32, "DD-PBE0": 0.34, "HISS": 0.61, "HSE06, relaxed": 0.31}, "barrier_eV": {"r²SCAN": 0.98, "HSE06": 1.11, "DD-PBE0": 1.12, "HISS": 1.29, "HSE06, relaxed": 1.08}, "barrier's_range_across_methods": {"eV": 0.32, "percent_of_their_mean": 28}, "zero-point_change_eV": -0.07, "rates": {"100 °C": {"prefactor_THz": 43.0, "log10_of_the_rate_per_second": {"r²SCAN": 0.5, "HSE06": -1.4, "DD-PBE0": -1.5, "HISS": -3.8, "HSE06, relaxed": -1.0}, "range_in_decades": 4.3, "H's_rate_over_D's": 1.4}, "250 °C": {"prefactor_THz": 29.0, "log10_of_the_rate_per_second": {"r²SCAN": 4.1, "HSE06": 2.7, "DD-PBE0": 2.7, "HISS": 1.0, "HSE06, relaxed": 3.1}, "range_in_decades": 3.1, "H's_rate_over_D's": 1.3}, "400 °C": {"prefactor_THz": 24.0, "log10_of_the_rate_per_second": {"r²SCAN": 6.1, "HSE06": 5.1, "DD-PBE0": 5.0, "HISS": 3.7, "HSE06, relaxed": 5.3}, "range_in_decades": 2.4, "H's_rate_over_D's": 1.2}}}]}], "note_on_the_runs": "A run of rough relaxations has up to four, with the time of all and the steps of the longest.", "run_times": ["rough r²SCAN relaxations of a search, in our DFT code, 11 runs (156 atoms): 292 to 1,567 s each on 4 vCPUs (AMD EPYC, Intel Xeon).", "rough r²SCAN bands, with their saddles and descents, in our DFT code, 35 runs (156 atoms): 268 to 4,138 s each on 4 vCPUs (AMD EPYC, Intel Xeon).", "r²SCAN saddle search and single point, in our DFT code, 6 runs (156 atoms): 201 to 482 s each on 8 vCPUs (AMD EPYC, Intel Xeon).", "single points in HSE06, DD-PBE0, HISS, with the search for lower states, in our DFT code, 10 runs (156 atoms): 482 to 2,016 s each on 16 vCPUs (AMD EPYC, Intel Xeon).", "HSE06 saddle search and single point, in our DFT code (156 atoms): 37 s on one H100.", "r²SCAN relaxation and single point, in our DFT code, 5 runs (156 atoms): 159 to 228 s each on 8 vCPUs (AMD EPYC).", "HSE06 relaxation and single point, in our DFT code, 5 runs (156 atoms): 326 to 512 s each on 16 vCPUs (AMD EPYC, Intel Xeon).", "the whole cell's rough r²SCAN force constants, by finite differences, in our DFT code, 7 runs (156 atoms): 151 to 200 s each on one H100.", "HSE06 saddle search and single point, in our DFT code, 4 runs (156 atoms): 569 to 1,527 s each on 16 vCPUs (AMD EPYC, Intel Xeon)."]}